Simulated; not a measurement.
{"material": "amorphous Hf₄₇Si₂₈Zr₂₅ oxide", "family": "optical oxide films and glasses", "design": {"base": "Hf", "second": "Zr", "second_percent": 25, "third": "Si", "third_percent": 28, "fourth": null, "fourth_percent": 0}, "nominal_atomic_percent": {"Hf": 15.67, "O": 66.67, "Si": 9.33, "Zr": 8.33}, "method": "One cell of this glass, which learned potentials quenched from the melt and DFT then relaxed. One cell's values scatter about the glass's. Springs kept the hot anions from pairing. So fast a quench leaves more disorder than a real glass has, and the composition may really crystallise or unmix. VASP then calculated the cells in r²SCAN+rVV10 at one k-point, without spin. A cell counts as relaxed if no force is over 0.15 eV/Å. A learned potential proposes how the ions follow a strain or a field, and directions in which it slides are pinned. That can leave one cell's modulus a fifth too high. The moduli are Voigt's averages, an upper bound. Neighbours are counted within 1.32 times the cation's usual distance to its three nearest anions, and their means are over the cations. The mean bond length averages each kind of bond's median. The formation energy is from the elements' crystals and molecules, whose runs had their own cutoff and k-meshes, with no correction. The electrons' responses are plain r²SCAN's. The spectrum is of independent electrons on a finer mesh, with the empty bands raised by HSE06's shift. Tauc's line is fitted where α is 30,000 to 200,000 per cm, and no gap is given where it ends well below the cells' lowest transitions. The index is at 633 nm, from ε∞ in a finite field, with that spectrum's dispersion.", "check_against_measurements": {"summary": "Against measurements on dense films and bulk glasses of oxides and oxynitrides, this method's mean error, and its root-mean-square error in a change, were: density 1% low and 5% (45 cases); Young's modulus 18% low and 21% (29 cases); index 1% high and 3% (34 cases); dielectric constant κ 3% low and 37% (76 cases); Tauc gap 13% low and 23% (31 cases, and 1 with no value). Over amorphous materials of all sorts, they were 1% high and 2% for 50 bond lengths, and 1% high and 13% for 53 coordination numbers. No formation energy or thermal conductivity was compared.", "properties": {"density": {"bar": "met", "least_change_taken_as_resolved": "12%"}, "Young's modulus": {"bar": "missed, with an error in a change of 21% (23% among films), against a bar of 11% and 64% for predicting no change", "least_change_taken_as_resolved": "26%"}, "refractive index": {"bar": "missed, with an error in a change of 4.1% among films, against a bar of 3.5% and 19% for predicting no change", "least_change_taken_as_resolved": "7%"}, "dielectric constant κ": {"bar": "missed, with an error in a change of 37% (45% among films), against a bar of 15% and 90% for predicting no change", "least_change_taken_as_resolved": "57%"}, "Tauc gap": {"bar": "missed, with an error in a change of 23%, against a bar of 9% and 39% for predicting no change", "least_change_taken_as_resolved": "26%"}, "mean bond length": {"bar": "missed, with an error in a change of 2.7% among films, against a bar of 2% and 22% for predicting no change", "least_change_taken_as_resolved": "4%"}, "mean coordination number": {"bar": "missed, with an error in a change of 13% (15% among films), against a bar of 10% and 69% for predicting no change", "least_change_taken_as_resolved": "17%"}}}, "atoms_in_the_cell": {"Hf": 16, "O": 66, "Si": 9, "Zr": 8}, "density_g_per_cm3": 6.287, "youngs_modulus_gpa": 124.439, "mean_coordination": 5.636, "mean_bond_length_angstrom": 2.011, "formation_energy_ev_per_atom": -3.457, "static_dielectric_constant": 13.132, "refractive_index": 1.929, "tauc_gap_ev": 5.333, "bulk_modulus_gpa": 105.277, "shear_modulus_gpa": 47.751, "electronic_dielectric_constant": 3.623, "hse06_gap_between_levels_at_gamma_ev": 5.173, "failures": [], "structure_from_the_learned_potential": {"cubic_cell_side_angstrom": 10.898, "positions_angstrom": {"Hf": [[6.402, 9.03, 3.931], [1.622, 0.558, 1.512], [2.116, 4.068, 1.115], [4.459, 4.027, 9.605], [9.607, 9.276, 1.658], [8.009, 5.796, 9.716], [6.384, 8.917, 0.638], [4.922, 3.853, 6.5], [5.124, 6.892, 9.226], [2.465, 1.659, 8.996], [10.357, 2.106, 6.759], [3.403, 9.452, 9.952], [7.916, 10.644, 6.648], [2.81, 5.671, 4.007], [1.345, 9.386, 4.314], [0.125, 3.958, 4.367]], "O": [[7.45, 10.446, 8.662], [3.798, 2.755, 7.929], [0.944, 5.676, 5.22], [5.89, 0.264, 6.918], [7.486, 0.204, 4.489], [1.157, 0.697, 3.663], [6.87, 7.466, 10.339], [5.013, 10.414, 4.578], [3.484, 4.537, 5.437], [6.125, 2.714, 5.366], [5.364, 10.319, 10.48], [3.628, 1.842, 4.472], [3.04, 2.012, 1.662], [7.546, 1.747, 10.049], [6.219, 2.94, 8.318], [3.288, 7.946, 8.656], [6.216, 5.276, 5.497], [2.344, 9.727, 2.376], [9.713, 2.437, 4.589], [1.245, 2.349, 5.566], [8.793, 5.575, 0.947], [0.762, 1.699, 8.124], [4.738, 5.905, 3.387], [9.791, 0.497, 9.593], [5.549, 8.382, 7.783], [7.373, 6.423, 7.992], [9.775, 0.281, 5.994], [10.847, 10.616, 0.89], [10.122, 6.854, 6.971], [7.559, 8.892, 5.816], [10.333, 9.633, 3.553], [7.043, 7.084, 4.118], [8.709, 3.977, 9.152], [7.087, 4.725, 2.895], [9.738, 4.815, 3.179], [5.155, 8.707, 2.348], [1.278, 5.552, 7.943], [2.64, 5.978, 1.913], [4.265, 3.982, 0.929], [6.114, 5.095, 10.116], [0.688, 5.372, 0.309], [0.473, 2.325, 1.064], [2.353, 0.238, 10.519], [4.979, 8.124, 5.369], [5.64, 1.827, 2.135], [2.084, 8.26, 0.146], [0.463, 8.87, 6.006], [3.775, 10.834, 8.368], [9.88, 6.714, 9.944], [1.715, 4.035, 3.176], [8.822, 0.501, 2.029], [8.612, 3.077, 1.446], [8.534, 9.394, 10.749], [9.391, 9.298, 7.933], [2.503, 10.653, 5.578], [10.345, 4.184, 6.463], [4.725, 1.988, 10.422], [3.42, 5.749, 9.976], [4.547, 8.018, 0.089], [7.659, 9.038, 2.276], [2.419, 7.713, 3.927], [0.777, 8.353, 8.595], [8.442, 1.908, 7.492], [4.84, 5.352, 7.872], [2.402, 3.291, 10.112], [10.477, 7.499, 1.584]], "Si": [[8.519, 4.475, 2.178], [10.672, 8.363, 7.364], [7.787, 2.735, 8.77], [2.201, 1.251, 4.851], [10.262, 6.289, 0.56], [6.237, 5.681, 3.894], [4.534, 2.383, 1.129], [8.913, 10.1, 9.338], [0.247, 5.606, 6.732]], "Zr": [[5.784, 0.802, 9.006], [6.565, 7.169, 6.377], [5.577, 1.41, 4.115], [3.222, 7.908, 1.848], [4.449, 9.754, 6.482], [1.676, 6.769, 9.504], [9.547, 1.561, 0.479], [9.417, 0.604, 3.931]]}}, "structure_relaxed_by_dft": {"cubic_cell_side_angstrom": 10.893, "positions_angstrom": {"Hf": [[6.405, 9.03, 3.93], [1.618, 0.559, 1.505], [2.117, 4.068, 1.113], [4.457, 4.027, 9.599], [9.595, 9.272, 1.659], [8.004, 5.791, 9.723], [6.378, 8.92, 0.637], [4.924, 3.852, 6.498], [5.14, 6.887, 9.222], [2.465, 1.654, 8.989], [10.348, 2.109, 6.752], [3.402, 9.45, 9.938], [7.915, 10.651, 6.631], [2.797, 5.667, 4.002], [1.342, 9.379, 4.302], [0.126, 3.96, 4.366]], "O": [[7.448, 10.448, 8.648], [3.806, 2.736, 7.926], [0.95, 5.674, 5.223], [5.877, 0.26, 6.919], [7.488, 0.208, 4.495], [1.145, 0.696, 3.658], [6.877, 7.442, 10.37], [5.017, 10.403, 4.592], [3.486, 4.531, 5.427], [6.131, 2.71, 5.376], [5.363, 10.315, 10.457], [3.631, 1.836, 4.457], [3.042, 2.004, 1.664], [7.544, 1.742, 10.041], [6.22, 2.948, 8.313], [3.293, 7.94, 8.645], [6.192, 5.282, 5.494], [2.346, 9.726, 2.374], [9.712, 2.442, 4.585], [1.238, 2.347, 5.56], [8.786, 5.566, 0.945], [0.761, 1.71, 8.116], [4.726, 5.923, 3.37], [9.795, 0.497, 9.581], [5.555, 8.378, 7.793], [7.325, 6.41, 8.013], [9.778, 0.284, 5.981], [10.832, 10.616, 0.889], [10.114, 6.857, 6.969], [7.558, 8.892, 5.81], [10.331, 9.625, 3.544], [7.04, 7.084, 4.11], [8.721, 3.972, 9.156], [7.075, 4.719, 2.9], [9.735, 4.82, 3.178], [5.153, 8.718, 2.346], [1.276, 5.55, 7.945], [2.624, 5.975, 1.91], [4.267, 3.981, 0.94], [6.117, 5.081, 10.116], [0.682, 5.361, 0.306], [0.474, 2.321, 1.069], [2.36, 0.236, 10.521], [4.975, 8.109, 5.377], [5.643, 1.807, 2.13], [2.096, 8.253, 0.145], [0.475, 8.866, 6.003], [3.761, 10.829, 8.358], [9.876, 6.72, 9.941], [1.72, 4.018, 3.176], [8.815, 0.49, 2.027], [8.608, 3.068, 1.459], [8.512, 9.405, 10.746], [9.391, 9.296, 7.924], [2.501, 10.651, 5.57], [10.333, 4.185, 6.459], [4.725, 1.989, 10.418], [3.427, 5.756, 9.982], [4.553, 8.029, 0.08], [7.653, 9.048, 2.278], [2.406, 7.707, 3.922], [0.793, 8.366, 8.602], [8.432, 1.9, 7.484], [4.824, 5.333, 7.885], [2.409, 3.28, 10.114], [10.469, 7.495, 1.583]], "Si": [[8.51, 4.473, 2.184], [10.68, 8.365, 7.366], [7.788, 2.738, 8.764], [2.198, 1.252, 4.845], [10.256, 6.282, 0.561], [6.223, 5.685, 3.887], [4.536, 2.379, 1.132], [8.908, 10.098, 9.328], [0.244, 5.604, 6.73]], "Zr": [[5.785, 0.807, 8.995], [6.566, 7.176, 6.37], [5.585, 1.408, 4.118], [3.231, 7.903, 1.848], [4.43, 9.748, 6.487], [1.686, 6.763, 9.504], [9.541, 1.56, 0.476], [9.432, 0.61, 3.922]]}}, "run_times": ["melt and quench on the learned potential PET-MAD-S 1.6 (with VASP's single points, to correct its pressure), 6 runs (99 to 102 atoms): 4,574 to 4,900 s each on 4 vCPUs (Intel Xeon).", "r²SCAN+rVV10 relaxation in VASP, 6 runs (99 to 102 atoms): 276 to 525 s each on 16 vCPUs (AMD EPYC, Intel Xeon).", "r²SCAN response to a field in VASP, 4 runs (99 to 102 atoms): 1,013 to 2,277 s each on 16 vCPUs (AMD EPYC, Intel Xeon).", "r²SCAN+rVV10 force constants in VASP, 4 runs (99 to 102 atoms): 526 to 678 s each on 16 vCPUs (AMD EPYC, Intel Xeon).", "r²SCAN+rVV10 elastic constants in VASP, 6 runs (99 to 102 atoms): 675 to 1,260 s each on 16 vCPUs (AMD EPYC, Intel Xeon).", "HSE06 levels in VASP, 4 runs (99 to 102 atoms): 179 to 342 s each on 16 vCPUs (AMD EPYC, Intel Xeon).", "r²SCAN optical spectrum in VASP, 4 runs (99 to 102 atoms): 460 to 800 s each on 16 vCPUs (AMD EPYC, Intel Xeon)."]}